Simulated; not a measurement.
{"material": "amorphous Ge₄₀S₂₉Se₁₉Te₁₂", "family": "selector and phase-change alloys", "design": {"base": "Ge", "second": "Te", "second_percent": 12, "third": "Se", "third_percent": 19, "fourth": "S", "fourth_percent": 29}, "nominal_atomic_percent": {"Ge": 40.0, "S": 29.0, "Se": 19.0, "Te": 12.0}, "method": "One cell of this glass, which learned potentials quenched from the melt and DFT then relaxed. One cell's values scatter about the glass's. The melts were cooled under a load, which was chosen to bring six trial glasses near their measured densities. So fast a quench leaves more disorder than a real glass has, and the composition may really crystallise or unmix. VASP then calculated the cells in r²SCAN+rVV10 at one k-point, without spin. A cell counts as relaxed if no force is over 0.15 eV/Å. A learned potential proposes how the ions follow a strain or a field, and directions in which it slides are pinned. That can leave one cell's modulus a fifth too high. The moduli are Voigt's averages, an upper bound. Neighbours are counted within 0.4 Å of the sum of their covalent radii but not across four-membered rings, and their means are over the atoms. The mean bond length averages each kind of bond's median. The formation energy is from the elements' crystals and molecules, whose runs had their own cutoff and k-meshes, with no correction. The electrons' responses are plain r²SCAN's. The spectrum is of independent electrons on a finer mesh, with the empty bands raised by HSE06's shift. Tauc's line is fitted where α is 100,000 to 400,000 per cm. The index is at 1550 nm, from that spectrum alone. The index leaves out the defects' absorption, below the Tauc gap or under 0.25 eV in r²SCAN. A nearly gapless cell's index can be a fifth from the others'.", "check_against_measurements": {"summary": "Against measurements on chalcogenide films and glasses, this method's mean error, and its root-mean-square error in a change, were: density 3% low and 4% (32 cases, and 1 with no value); Young's modulus 14% low and 20% (32 cases); index 7% high and 11% (18 cases); dielectric constant κ 4% high and 24% (8 cases, and 2 with no value); Tauc gap 22% low and 29% (27 cases). Over amorphous materials of all sorts, they were 1% high and 2% for 50 bond lengths, and 1% high and 13% for 53 coordination numbers. Between like materials the Tauc gap did no better than predicting no change. There were too few cases to judge dielectric constant κ. No formation energy or thermal conductivity was compared.", "properties": {"density": {"bar": "met", "least_change_taken_as_resolved": "10%"}, "Young's modulus": {"bar": "missed, with an error in a change of 20%, against a bar of 13% and 44% for predicting no change", "least_change_taken_as_resolved": "22%"}, "refractive index": {"bar": "missed, with an error in a change of 11%, against a bar of 3.5% and 22% for predicting no change", "least_change_taken_as_resolved": "13%"}, "mean bond length": {"bar": "missed, with an error in a change of 2.7% among films, against a bar of 2% and 22% for predicting no change", "least_change_taken_as_resolved": "4%"}, "mean coordination number": {"bar": "missed, with an error in a change of 13% (15% among films), against a bar of 10% and 69% for predicting no change", "least_change_taken_as_resolved": "17%"}}, "failed": {"Tauc gap, between like materials": "an error in a change of 29%, against a bar of 9% and 24% for predicting no change"}}, "atoms_in_the_cell": {"Ge": 40, "S": 29, "Se": 19, "Te": 12}, "density_g_per_cm3": 4.051, "youngs_modulus_gpa": 23.472, "mean_coordination": 2.78, "mean_bond_length_angstrom": 2.411, "formation_energy_ev_per_atom": -0.162, "static_dielectric_constant": 13.226, "refractive_index": 2.847, "tauc_gap_ev": 1.024, "bulk_modulus_gpa": 15.997, "shear_modulus_gpa": 9.348, "electronic_dielectric_constant": 7.626, "hse06_gap_between_levels_at_gamma_ev": 1.31, "failures": [], "structure_from_the_learned_potential": {"cubic_cell_side_angstrom": 13.999, "positions_angstrom": {"Ge": [[7.263, 11.393, 11.293], [12.812, 7.782, 0.772], [13.28, 4.02, 6.031], [12.086, 1.169, 7.083], [6.791, 4.842, 9.973], [4.523, 0.978, 8.411], [10.552, 3.536, 3.196], [2.945, 11.396, 1.083], [3.389, 4.13, 11.156], [11.254, 0.709, 11.795], [13.104, 11.645, 2.382], [0.174, 11.013, 8.462], [13.867, 0.086, 8.421], [5.241, 2.522, 2.818], [6.366, 12.133, 7.061], [11.56, 9.929, 5.828], [5.232, 6.011, 3.879], [12.167, 6.856, 4.233], [4.237, 11.708, 12.913], [9.837, 9.569, 13.428], [9.759, 5.755, 0.278], [8.362, 9.367, 7.589], [2.441, 2.702, 7.95], [9.903, 5.739, 4.067], [9.337, 1.495, 0.693], [4.051, 11.621, 9.616], [9.815, 12.579, 7.045], [11.83, 7.593, 11.268], [0.829, 9.183, 0.535], [0.966, 8.029, 11.057], [4.416, 5.08, 0.395], [4.753, 3.401, 6.222], [7.352, 6.254, 6.738], [12.157, 1.03, 4.565], [11.171, 12.426, 0.888], [4.981, 12.924, 3.456], [0.104, 5.507, 10.725], [9.419, 3.466, 11.402], [7.428, 11.441, 1.126], [1.854, 4.097, 3.582]], "S": [[11.536, 12.176, 5.632], [8.218, 4.783, 12.736], [13.213, 6.214, 2.34], [5.1, 10.249, 11.33], [1.16, 2.828, 6.001], [3.278, 13.382, 2.052], [13.529, 6.202, 5.95], [1.02, 1.658, 9.506], [12.763, 3.229, 3.914], [5.736, 5.125, 7.724], [8.051, 12.579, 5.681], [6.217, 9.943, 7.45], [8.727, 3.716, 9.328], [6.423, 7.483, 5.093], [6.074, 1.706, 6.898], [11.5, 0.618, 0.266], [11.957, 3.345, 7.625], [10.977, 8.973, 1.256], [10.075, 0.624, 7.871], [12.61, 9.046, 4.063], [8.157, 7.379, 8.524], [13.134, 9.371, 11.477], [6.305, 4.009, 4.2], [3.258, 2.194, 3.641], [7.685, 9.484, 0.064], [0.986, 12.614, 7.115], [12.24, 6.361, 9.517], [10.672, 3.569, 0.958], [10.497, 11.601, 12.841]], "Se": [[13.04, 12.469, 9.98], [4.555, 5.928, 12.201], [5.314, 6.857, 1.637], [9.57, 8.187, 11.529], [9.39, 9.05, 5.451], [12.598, 6.156, 13.049], [8.437, 6.397, 2.423], [2.385, 8.394, 12.975], [9.195, 4.903, 6.156], [9.255, 12.226, 2.344], [12.897, 9.195, 7.623], [9.858, 1.358, 3.869], [11.739, 3.145, 11.548], [2.067, 4.781, 0.771], [5.6, 3.034, 0.553], [3.045, 6.016, 4.655], [5.874, 10.806, 2.797], [6.616, 0.616, 3.109], [8.782, 1.24, 12.091]], "Te": [[6.405, 13.153, 13.388], [2.366, 5.202, 8.961], [0.495, 11.762, 0.012], [6.768, 13.339, 9.372], [2.18, 9.474, 9.123], [1.719, 3.056, 12.881], [9.811, 10.913, 9.03], [0.043, 0.026, 3.164], [2.347, 9.405, 2.631], [5.321, 2.516, 10.616], [2.853, 13.246, 11.408], [4.08, 12.573, 5.865]]}}, "structure_relaxed_by_dft": {"cubic_cell_side_angstrom": 14.119, "positions_angstrom": {"Ge": [[7.313, 11.495, 11.264], [12.89, 7.908, 0.832], [13.455, 4.029, 6.078], [12.245, 1.169, 7.147], [6.828, 4.762, 10.063], [4.549, 0.941, 8.348], [10.719, 3.652, 3.293], [3.027, 11.508, 1.084], [3.378, 4.219, 11.296], [11.29, 0.705, 11.956], [13.145, 11.713, 2.453], [0.203, 11.1, 8.612], [14.021, 0.064, 8.517], [5.278, 2.589, 2.79], [6.486, 12.37, 6.968], [11.687, 10.019, 5.927], [5.33, 6.068, 3.853], [12.292, 6.942, 4.361], [4.438, 10.71, 13.115], [9.915, 9.757, 13.574], [9.79, 5.799, 0.302], [8.371, 9.494, 7.548], [2.41, 2.705, 8.087], [10.016, 5.823, 4.233], [9.462, 1.433, 0.833], [4.258, 11.5, 9.579], [9.945, 12.704, 7.081], [11.883, 7.698, 11.413], [0.806, 9.31, 0.636], [0.913, 8.1, 11.201], [4.519, 5.237, 0.396], [4.762, 3.465, 6.235], [7.336, 6.326, 6.812], [12.278, 1.059, 4.619], [11.302, 12.574, 0.908], [5.002, 13.09, 3.397], [0.06, 5.585, 10.899], [9.426, 3.389, 11.498], [7.472, 11.789, 0.99], [1.898, 4.176, 3.506]], "S": [[11.723, 12.274, 5.734], [8.316, 4.867, 12.715], [13.237, 6.298, 2.399], [5.644, 10.01, 10.717], [1.171, 2.77, 6.098], [3.181, 13.504, 2.176], [13.752, 6.21, 5.984], [1.053, 1.61, 9.644], [12.934, 3.231, 3.949], [5.741, 5.162, 7.805], [8.235, 12.818, 5.648], [6.291, 10.154, 7.123], [8.686, 3.518, 9.414], [6.41, 7.553, 5.164], [6.121, 1.787, 6.911], [11.66, 0.652, 0.303], [12.048, 3.381, 7.625], [11.027, 9.076, 1.293], [10.239, 0.598, 7.987], [12.764, 9.124, 4.168], [8.032, 7.558, 8.571], [13.228, 9.466, 11.611], [6.361, 4.065, 4.191], [3.269, 2.284, 3.565], [7.801, 9.69, 0.132], [1.047, 12.684, 7.261], [12.282, 6.388, 9.707], [10.727, 3.662, 1.04], [10.664, 11.755, 12.968]], "Se": [[13.15, 12.591, 10.084], [4.622, 6.013, 12.275], [5.473, 6.994, 1.64], [9.639, 8.368, 11.666], [9.523, 9.156, 5.481], [12.566, 6.265, 13.239], [8.61, 6.553, 2.586], [2.308, 8.416, 13.165], [9.232, 4.993, 6.309], [9.334, 12.551, 2.287], [13.02, 9.294, 7.736], [9.973, 1.477, 3.985], [11.758, 3.139, 11.576], [2.143, 5.036, 0.798], [5.641, 3.156, 0.53], [3.103, 6.073, 4.53], [6.039, 11.043, 2.807], [6.643, 0.678, 3.016], [8.811, 1.194, 12.325]], "Te": [[5.935, 13.022, 13.334], [2.281, 5.26, 9.099], [0.432, 11.858, 0.093], [6.804, 13.48, 9.328], [2.171, 9.455, 9.22], [1.798, 3.187, 13.173], [9.808, 11.01, 9.046], [0.044, 14.067, 3.297], [2.202, 9.579, 2.772], [5.202, 2.504, 10.67], [3.106, 12.65, 11.739], [4.148, 12.799, 5.84]]}}, "run_times": ["melt and quench on a learned NEP in LAMMPS, and an anneal on PET-MAD-S 1.6, 6 runs (100 atoms): 1,098 to 1,156 s each on 4 vCPUs (AMD EPYC).", "r²SCAN+rVV10 relaxation in VASP, 6 runs (100 atoms): 252 to 1,296 s each on 16 vCPUs (AMD EPYC, Intel Xeon).", "r²SCAN response to a field in VASP, 4 runs (100 atoms): 1,763 to 4,124 s each on 16 vCPUs (AMD EPYC, Intel Xeon).", "r²SCAN+rVV10 force constants in VASP, 4 runs (100 atoms): 565 to 999 s each on 16 vCPUs (AMD EPYC).", "r²SCAN+rVV10 elastic constants in VASP, 6 runs (100 atoms): 629 to 1,325 s each on 16 vCPUs (AMD EPYC, Intel Xeon).", "HSE06 levels in VASP, 4 runs (100 atoms): 194 to 246 s each on 16 vCPUs (AMD EPYC).", "r²SCAN optical spectrum in VASP, 4 runs (100 atoms): 544 to 1,343 s each on 16 vCPUs (AMD EPYC, Intel Xeon)."]}